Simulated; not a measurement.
{"formula": "Cs2OsO2Br4", "space_group": "I4/mmm", "property": "orbital make-up of the electronic states", "method": {"name": "r²SCAN+rVV10, with Löwdin's projections of the states", "program": "our DFT code", "known_error": "In our tests on 61 crystals, our DFT code and VASP agreed within 0.05 eV on a centre and 1 point on a share nine times in ten, but another choice of orbitals often changes a share by 10 to 60% of itself, and typically moves a centre by 0.1 eV, or by 0.3 for an early metal's d and 0.7 for a metal's p."}, "notes": ["Our DFT code projects the states on free atoms' orbitals, made orthogonal by Löwdin's method, and our own script averages over energy, so counts and shares are approximate.", "A shell's centre is the mean energy of the middle 80% of its filled states, over all its element's atoms, and its marks are the means around their 10% and 90% points. Its count includes its share of the bonds, so a formally empty shell has one too.", "What a shell has below the lowest energy that is counted, as in the 2s bands of N, O and F, is left out, so its count can be short.", "Energies are from the valence-band top, and states are counted down to −12 eV, or −17 for Cs 5p. A shell may have gaps between its marks, so its centre is a mean and needn't be a level. Weight in a distant band can pull a mark far out, and the centre too.", "The shares of the highest filled and the lowest empty state are means over any states that are degenerate with them. Those within 0.3 eV can differ, since a flatter band nearby can outweigh that state.", "The rest of the states lies in shells that aren't named, such as most elements' outer s, or in no orbital, as between the atoms. Most metals' empty p shells aren't projected on, so their neighbours' counts and shares take in part of that weight.", "The empty d shell of Cs isn't projected on, so the other atoms' shares take in part of that weight.", "These states are calculated without spin–orbit coupling, which would split Br 4p, Cs 5p and Os 5d.", "The remaining notes are on the crystal's structure and ground state.", "The gap in r²SCAN+rVV10 is typically 20 to 30% too narrow, by our tests."], "structure": {"cell": {"a": 7.44, "c": 10.169}, "sites": [["Cs", "4d", 0, 0.5, 0.25], ["Os", "2a", 0, 0, 0], ["O", "4e", 0, 0, 0.1705], ["Br", "8h", 0.2433, 0.2433, 0]], "relaxed_in": "r²SCAN+rVV10", "starting_structure": "a calculated one, made by putting other elements into a structure from the Materials Project or the Crystallography Open Database and relaxing it with the learned potential PET-OMat"}, "values": {"filled_shells": {"Cs 5p": {"electrons_per_atom": 6.0, "centre_eV": -6.95, "lower_mark_eV": -7.1, "upper_mark_eV": -6.7}, "Os 5d": {"electrons_per_atom": 5.6, "centre_eV": -4.1, "lower_mark_eV": -5.7, "upper_mark_eV": -0.3}, "O 2p": {"electrons_per_atom": 4.6, "centre_eV": -3.35, "lower_mark_eV": -5.8, "upper_mark_eV": -1.5}, "Br 4p": {"electrons_per_atom": 5.4, "centre_eV": -1.86, "lower_mark_eV": -4.1, "upper_mark_eV": -0.8}}, "shares_within_0.3_eV_of_the_valence_band_top_percent": {"Br 4p": 52, "Os 5d": 46, "the rest": 2}, "shares_within_0.3_eV_of_the_conduction_band_bottom_percent": {"Os 5d": 48, "O 2p": 44, "Br 4p": 5, "the rest": 3}, "shares_of_the_highest_filled_state_percent": {"Br 4p": 53, "Os 5d": 46, "the rest": 1}, "shares_of_the_lowest_empty_state_percent": {"Os 5d": 48, "Br 4p": 45, "the rest": 7}}, "ground_state": {"method": "r²SCAN+rVV10", "program": "our DFT code", "energy_above_hull_meV_per_atom": 33, "magnetic_order": "none"}, "notes_on_the_results": {"notes": ["The highest energy at which Cs 5p holds most of the states is −6.80 eV, and the next band begins 0.75 eV above that."]}, "run_times": {"this_property": ["Our DFT code, r²SCAN+rVV10 single point with density of states (9 atoms, 5×5×5 k-mesh, 11×11×11 k-mesh for the density of states): 25 s on 16 vCPUs (Intel Xeon)."]}}